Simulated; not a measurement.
{"formula": "RbBrCl6", "space_group": "C2/m", "property": "effective masses", "method": {"name": "r²SCAN+rVV10 without spin–orbit coupling or phonons, as the bare bands' conductivity masses, averaged over each edge's carriers at 300 K", "program": "The DFT code and BoltzTraP2 26.3.1", "known_error": "In our tests against HSE06 with spin–orbit coupling, r²SCAN's mean masses were 8% off for the electrons of 12 semiconductors and 13% off for the holes of nine, which were mostly too light."}, "notes": ["A carrier's mass is the harmonic mean over directions.", "The distance to the next band is the least at one k-point, among the states within 0.1 eV of the edge.", "Values are capped at 50 mₑ. A heavier mass is only rough, and the interpolation's noise can make it far too light.", "Coordinates of k are in the reciprocal axes of the conventional cell.", "The remaining notes are on the crystal's structure and ground state.", "The gap of a halide in r²SCAN+rVV10 is typically 25 to 35% too narrow, by our tests."], "structure": {"cell": {"a": 7.978, "b": 11.219, "c": 5.718, "beta": 105.96}, "sites": [["Rb", "2a", 0, 0, 0], ["Br", "2d", 0, 0.5, 0.5], ["Cl", "4i", 0.2189, 0, 0.5764], ["Cl", "8j", 0.1767, 0.3019, 0.8638]], "relaxed_in": "r²SCAN+rVV10", "starting_structure": "a calculated one from the Alexandria database"}, "values": {"electron_mass_mₑ": 0.95, "electron_masses_by_direction_mₑ": {"at 24° from the normal to the ab plane": 0.6, "along b": 0.67, "at 6° from [10−1]": "over 50"}, "electron_density_of_states_mass_mₑ": 3.9, "effective_density_of_conduction_states_at_300_K_per_cm3": 2e+20, "conduction_bottom_at": "zone-boundary point k = (0, 1, 0)", "distance_to_the_next_conduction_band_eV": 0.13, "hole_mass_mₑ": 2.3, "hole_masses_by_direction_mₑ": {"at 21° from the normal to the ab plane": 1.5, "along b": 2.2, "at 9° from [10−1]": 5.2}, "hole_density_of_states_mass_mₑ": 3.8, "effective_density_of_valence_states_at_300_K_per_cm3": 1.9e+20, "valence_top_at": "zone-boundary point k = (0, 1, 0)", "distance_to_the_next_valence_band_eV": 0.0}, "ground_state": {"method": "r²SCAN+rVV10", "program": "dft", "energy_above_hull_meV_per_atom": 40, "magnetic_order": "none"}, "notes_on_the_results": {"notes": ["Electrons, whose edge lies at the zone-boundary point k = (0, 1, 0): 0.60 mₑ at 24° from the normal to the ab plane, 0.67 along b and 160 at 6° from [10−1], with a harmonic mean of 0.95. Their density-of-states mass, with all bands and valleys, is 3.93 mₑ. At the edge's own wavevector, the next band lies 0.15 eV higher. Among the states within 0.1 eV of the edge, that vertical distance falls to about 0.13 eV."]}, "run_times": {"this_property": ["r²SCAN+rVV10 single point with band energies, 5 runs (8 atoms, 40 k-points): from 5 s (bands at 67 k-points) to 31 s (bands at 320 k-points) on 16 vCPUs (Intel Xeon), summing to 78 s.", "r²SCAN+rVV10 single point with band energies, 2 runs (8 atoms, 40 k-points): 5 s (bands at 32 k-points) and 5 s (bands at 1 k-point) on 4 vCPUs (AMD EPYC).", "BoltzTraP2, band interpolation and Boltzmann transport (8 atoms, 6 bands, 629 irreducible k-points): 26 s on 4 vCPUs (AMD EPYC).", "Together these used 23 vCPU-minutes."]}}